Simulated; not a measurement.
{"formula": "Sr4Se3S", "space_group": "R-3m", "property": "doping limits", "method": {"name": "r²SCAN+rVV10 supercells of the charged native defects, at one k-point, corrected for their size, and set against HSE06's band edges", "program": "VASP 6.6.1, with our DFT code for the band edges and the permittivity, and pydefect 0.10.1 for the correction", "known_error": "Where two crystals' limits differed by 0.75 eV or more, the one with the lower value had reached the higher measured carrier density in 26 of 26 p-type pairs, mostly against three oxides, and 36 of 47 n-type ones, and in wide gaps the limits can be too hopeful by 0.7 eV or more."}, "notes": ["The limits are from vacancies of Sr, Se and S; interstitial Sr, Se and S; the antisites S on Sr, Se on Sr, Sr on S and Sr on Se. Net charges are in brackets, with any spin. With its electrons paired, each is taken at its usual charges, or, if it has none, at growing charges of both signs, up to one that is too great for it, and beyond 4 only as far as its ions' full charges lead. Unpaired electrons are tried where one of those states has a level for them. A listed state needn't be the defect's stable one anywhere in the gap, and at a high charge may include carriers that the host traps beside it. The supercell has 56 atoms, and its images lie 11.6 Å apart. There, at one mean-value k-point, away from Γ, VASP relaxed 98 defect structures with PBEsol, and then, with r²SCAN+rVV10, each defect's best at each charge that it held. A relaxation stops, often at its first step in the second functional, once it is predicted to gain under 4 meV more in the first or 8 meV in the second, and that gain is counted. One that runs out of steps may have up to 50 meV left. The size correction (after Kumagai and Oba) uses a static permittivity of 10.2.", "A limit is the Fermi level at which the first of these native defects costs nothing, and says nothing of whether a dopant dissolves or is shallow.", "The remaining notes are on the crystal's structure and ground state.", "The gap in r²SCAN+rVV10 is typically 20 to 30% too narrow, by our tests."], "structure": {"cell": {"a": 4.373, "c": 42.869}, "sites": [["Sr", "6c", 0, 0, 0.127], ["Sr", "6c", 0, 0, 0.3757], ["Se", "3a", 0, 0, 0], ["Se", "6c", 0, 0, 0.2486], ["S", "3b", 0, 0, 0.5]], "relaxed_in": "r²SCAN+rVV10", "starting_structure": "a calculated one from the Materials Project"}, "values": {"host_band_gap_eV": 3.09, "p_type_limit_above_valence_band_eV": -0.48, "n_type_limit_below_conduction_band_eV": -1.38, "growth_for_these_limits": "the best for each doping"}, "ground_state": {"method": "r²SCAN+rVV10", "program": "our DFT code", "energy_above_hull_meV_per_atom": 4, "magnetic_order": "none"}, "notes_on_the_results": {"notes": ["Aligned by the mean electrostatic potential, HSE06's valence-band top lies 0.33 eV below r²SCAN+rVV10's, and its conduction-band bottom 0.19 eV above r²SCAN+rVV10's, whose gap is 2.57 eV with the supercell's settings. The chemical potentials are bounded by the crystal's competing phases, calculated in our DFT code with r²SCAN+rVV10 at 0 K. Any lower form of its own formula is ignored. These energies put the crystal 4 meV per atom above its competing phases of other formulas, which is within the functional's error, so it is taken as level with them, which narrows the chemical potentials' range or fixes them.", "p-type limit: −0.48 eV, counted from the valence-band top into the gap, and so inside the band. Only with the Fermi level there would Se on Sr (2+) and the Se vacancy (2+) cost nothing. In a gap this wide, the error in that edge leaves it open whether p-type doping is hindered. This is with chemical potentials, counted from the elements at 0 K, of −4.45 eV for Sr, −0.33 eV for Se and −0.53 eV for S, in equilibrium with solid SrS from the Materials Project and solid SrSe from the Materials Project.", "In that growth, with the Fermi level at the valence-band top, the formation energies, in the order in which the donors would pin it, are 0.96 eV for Se on Sr (2+), 0.96 eV for the Se vacancy (2+), 1.10 eV for the S vacancy (2+), 2.38 eV for S on Sr (2+), 5.09 eV for Sr on Se (4+), 5.46 eV for Sr on S (4+), 3.33 eV for interstitial Sr (2+), 1.81 eV for Se on Sr (+, spin 1/2), 5.64 eV for Sr on Se (3+, spin 1/2), 5.82 eV for Sr on S (3+, spin 1/2), 2.33 eV for the Se vacancy (+, spin 1/2), 2.35 eV for the S vacancy (+, spin 1/2), 2.98 eV for S on Sr (+, spin 1/2), 7.43 eV for Sr on S (2+), 7.47 eV for Sr on Se (2+), 6.24 eV for interstitial Sr (+, spin 1/2), 9.77 eV for Sr on S (+, spin 1/2) and 9.99 eV for Sr on Se (+, spin 1/2). Se on Sr (2+) has 6 Se at 2.74 to 2.77 Å, where Sr had 6 Se at 3.11 Å.", "n-type limit: −1.38 eV, counted from the conduction-band bottom into the gap, and so inside the band. Only with the Fermi level there would the Sr vacancy (2−) cost nothing. This is with chemical potentials, counted from the elements at 0 K, of 0.00 eV for Sr, −4.78 eV for Se and −4.98 eV for S, in equilibrium with elemental Sr, solid SrS from the Materials Project and solid SrSe from the Materials Project.", "In that growth, with the Fermi level at the conduction-band bottom, the formation energies, in the order in which the acceptors would pin it, are 2.77 eV for the Sr vacancy (2−), 8.99 eV for Se on Sr (4−), 9.03 eV for S on Sr (4−), 5.47 eV for Sr on Se (2−), 5.50 eV for interstitial S (2−), 5.60 eV for Sr on S (2−), 8.50 eV for Se on Sr (3−, spin 1/2), 8.69 eV for S on Sr (3−, spin 1/2), 6.28 eV for interstitial Se (2−), 8.24 eV for Se on Sr (2−), 8.28 eV for S on Sr (2−), 4.31 eV for Sr on S (−, spin 1/2), 5.53 eV for the Sr vacancy (−, spin 1/2), 6.21 eV for interstitial S (−, spin 1/2), 6.76 eV for interstitial Se (−, spin 1/2), 9.88 eV for Se on Sr (−, spin 1/2) and 10.13 eV for S on Sr (−, spin 1/2). Where a defect costs more at a greater charge, by these energies it never takes that charge with the Fermi level in the gap. Around the Sr vacancy (2−), its 3 nearest S (at first 3.04 Å away) move about 0.15 Å outwards, and its 3 nearest Se (at first 3.11 Å away) move about 0.1 Å outwards.", "HSE06 often falls short in a gap this wide. DD-RSH-CAM, a hybrid whose exact exchange follows the crystal's screening in r²SCAN, puts the band edges 3.8 eV apart, by our DFT code and without spin–orbit coupling. With its edges in place of HSE06's, the same defects would give a p-type limit of −0.09 eV and an n-type limit of −1.09 eV. In our tests on four oxides and nitrides, published n-type limits lay within about 0.2 eV of DD-RSH-CAM's, and three p-type ones between the two hybrids'.", "S on Sr (4+), S on Sr (3+), Se on Sr (4+) and Se on Sr (3+) are left out, since each doesn't hold that charge here, and takes electrons from the valence band or from distant atoms. The S vacancy (2−), the S vacancy (−), the Se vacancy (2−), the Se vacancy (−), Sr on S (4−), Sr on S (3−), Sr on Se (4−), Sr on Se (−) and Sr on Se (3−) are left out, since each doesn't hold that charge here, and gives electrons to the conduction band or to distant atoms. Whether a defect holds a charge was tested only in PBEsol or r²SCAN, so a state that is left out might be held with the Fermi level between r²SCAN's band edge and HSE06's. Both limits lie beyond r²SCAN's own band edges, so such a state could pin the Fermi level sooner. A hole or an electron in a wide orbital that is made of a band's own states is taken to move with that band's edge from r²SCAN to HSE06. The formation energies above include that change, which is 0.19 eV for interstitial Sr (+, spin 1/2), 0.33 eV for the Sr vacancy (−, spin 1/2), 0.75 eV for Sr on S (2−), 0.19 eV for Sr on S (−, spin 1/2) and 0.75 eV for Sr on Se (2−). Far inside a band, a charge state that wasn't calculated can form first. So may one that the defect doesn't hold at the band's edge. Such a limit can therefore be too hopeful, by up to about 1 eV."]}, "run_times": {"this_property": ["Our DFT code, r²SCAN single point, 2 runs (8 atoms): 5 s (49 k-points) and 12 s (196 k-points) on 4 vCPUs (AMD EPYC).", "Our DFT code, r²SCAN single point with band energies, 2 runs (8 atoms, 49 k-points): 9 s (bands at 9 k-points) and 11 s (bands at 41 k-points) on 4 vCPUs (AMD EPYC).", "Our DFT code, HSE06 single point with band energies (8 atoms, 49 k-points, bands at 1 k-point): 26 s on 16 vCPUs (AMD EPYC).", "Our DFT code, r²SCAN single point with band energies (8 atoms, 100 k-points, bands at 4 k-points): 16 s on 4 vCPUs (Intel Xeon).", "Our DFT code, r²SCAN DFPT Γ-point phonons, permittivity and Born charges with their ground state (8 atoms, 49 k-points, further k-points of its own for the field's response): 14 s on 16 vCPUs (AMD EPYC).", "pydefect, finite-size charge corrections, 133 runs: 1 to 5 s each on 4 vCPUs, summing to 5.8 min.", "Our DFT code, r²SCAN DFPT permittivity and Born charges with their ground state (8 atoms, 49 k-points, further k-points of its own for the field's response): 29 s on 4 vCPUs (Intel Xeon 6975P-C).", "Our DFT code, RPA@r²SCAN dielectric matrix at one q-point with its ground state (8 atoms, 4 k-points, 987 empty bands, 150 eV screening cutoff): 20 s on 16 vCPUs (Intel Xeon).", "Our DFT code, DD-RSH-CAM single point (8 atoms, 49 k-points): 60 s on 16 vCPUs (Intel Xeon).", "Our DFT code, DD-RSH-CAM's screened stand-in single point with band energies (8 atoms, 49 k-points, bands at 1 k-point): 51 s on 16 vCPUs (Intel Xeon).", "Its runs, timed or not, include those on the perfect crystal, and any on an element, but not those behind its hull of competing phases."]}}